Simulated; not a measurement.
{"formula": "C4H3NO4S4", "space_group": "P2_1/c", "property": "spin–orbit splittings at the band edges", "method": {"name": "r²SCAN with spin–orbit coupling", "program": "dft", "known_error": "In our tests on 11 semiconductors with no atom heavier than tellurium, r²SCAN's split-off energies were typically 5% under the measured ones (in Carrier and Wei, arXiv:cond-mat/0403409), while its gaps are usually too narrow, and its spin splittings have had only one test against measurement (Sakano et al., arXiv:1205.3005)."}, "notes": ["The bands, and so the gap, were made self-consistent with spin–orbit coupling, with no atom moved.", "The crystal has an inversion, which with time reversal keeps every level twofold, so no band's spins are split.", "Coordinates of k are in the reciprocal axes of the conventional cell."], "caution": "The crystal's structure or ground state is in some doubt; see the notes after the results.", "values": {"r²SCAN_gap_without_the_coupling_eV": 1.42, "r²SCAN_gap_with_the_coupling_eV": 1.42, "valence_top_at": "near k = (0, 0, 0.42)", "conduction_bottom_at": "near k = (0.5, 0.04, −0.15)", "valence_spin_splitting_meV": 0, "valence_spin_splitting_coefficient_α_eV_Å": 0, "conduction_spin_splitting_meV": 0, "conduction_spin_splitting_coefficient_α_eV_Å": 0}, "structure": {"cell": {"a": 6.689, "b": 16.054, "c": 7.478, "beta": 94.39}, "sites": [["C", "4e", 0.0065, 0.0366, 0.2448], ["C", "4e", 0.0279, 0.6793, 0.3205], ["C", "4e", 0.0889, 0.1094, 0.1646], ["C", "4e", 0.1722, 0.5525, 0.1817], ["H", "4e", -0.0011, 0.7424, 0.3617], ["H", "4e", 0.2709, 0.5107, 0.1173], ["H", "4e", 0.4489, 0.2166, 0.8347], ["O", "4e", 0.1637, 0.1388, 0.6616], ["O", "4e", 0.3231, 0.2402, 0.4817], ["O", "4e", 0.4378, 0.0955, 0.4849], ["O", "4e", 0.4888, 0.6807, 0.7563], ["N", "4e", 0.3304, 0.5073, 0.6236], ["S", "4e", 0.1575, 0.5495, 0.7302], ["S", "4e", 0.2319, 0.6548, 0.2101], ["S", "4e", 0.3108, 0.0893, 0.0727], ["S", "4e", 0.3488, 0.1618, 0.5835]], "relaxed_in": "r²SCAN+rVV10", "starting_structure": "a measured one from the Crystallography Open Database"}, "ground_state": {"method": "r²SCAN+rVV10", "program": "dft", "energy_above_hull_meV_per_atom": 290, "magnetic_order": "none"}, "notes_on_the_results": {"notes": ["Without the coupling, neither edge is a threefold level that lies clear of the other bands, so no split-off energy is given.", "The remaining notes are on the crystal's structure and ground state.", "In our tests on crystals of molecules, so narrow a gap in r²SCAN+rVV10 was typically 25 to 40% narrower than HSE06's, which may itself be too narrow."]}, "run_times": {"this_property": ["r²SCAN single point, 2 runs (64 atoms): 19 s (12 k-points) and 27 s (56 k-points) on 16 vCPUs (Intel Xeon).", "r²SCAN single point with band energies, 3 runs (64 atoms, 12 k-points): from 17 s (bands at 15 k-points) to 50 s (bands at 40 k-points) on 16 vCPUs (Intel Xeon), summing to 87 s.", "r²SCAN+SOC single point with band energies (64 atoms, 12 k-points, with a search for the band edges over many further k-points): 51 s on 16 vCPUs (Intel Xeon).", "Together these used 49 vCPU-minutes."]}}